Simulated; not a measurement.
{"material": "amorphous Hf₉₄Ti₆ oxide", "nominal_atomic_percent": {"Hf": 31.33, "O": 66.67, "Ti": 2.0}, "how_its_cells_were_made": "The learned potential PET-MAD-S 1.6 cooled 6 melts of about 99 atoms (starting temperature 4300 to 4500 K) at 95 to 280 K/ps, with its pressure corrected to DFT's, to 45% of their starting temperature, and then to 300 K in a few ps. VASP, in r²SCAN+rVV10 without spin, then relaxed each glass's atoms and volume at 0 K. Springs kept the hot anions from pairing. So fast a quench leaves more disorder than a real glass has, and the composition may really crystallise or unmix.", "cell": "Number 3 of 6. One cell's values scatter about the glass's.", "atoms_in_the_cell": {"Hf": 31, "O": 66, "Ti": 2}, "structure": {"method": "A learned potential's quench, last relaxed in r²SCAN+rVV10 by our DFT code.", "cubic_cell_side_angstrom": 10.72, "positions_angstrom": {"Hf": [[0.1, 2.24, 2.39], [2.73, 0.73, 6.77], [6.26, 10.31, 8.91], [5.32, 5.07, 6.58], [5.9, 4.99, 3.41], [7.8, 2.75, 8.71], [10.51, 2.23, 6.18], [5.74, 1.86, 6.21], [10.04, 10.63, 8.66], [4.84, 8.16, 3.65], [0.79, 4.18, 10.5], [0.67, 9.89, 0.84], [7.0, 6.58, 8.7], [3.02, 3.66, 4.82], [2.86, 6.98, 1.23], [10.15, 7.77, 2.84], [8.22, 0.07, 3.85], [9.45, 4.88, 4.62], [2.39, 6.89, 5.28], [2.89, 0.73, 3.46], [2.57, 8.94, 9.1], [8.08, 8.01, 6.22], [0.17, 9.69, 5.56], [10.34, 5.82, 7.69], [2.86, 5.51, 8.39], [4.77, 8.71, 6.77], [6.85, 8.06, 1.33], [4.51, 10.33, 0.96], [8.74, 5.25, 0.85], [3.27, 3.45, 1.34], [8.27, 0.27, 0.68]], "O": [[4.72, 8.23, 1.45], [4.79, 6.1, 4.77], [1.87, 10.65, 4.98], [4.97, 3.14, 0.04], [1.33, 6.7, 7.15], [3.12, 7.11, 3.17], [2.84, 3.8, 9.82], [2.6, 7.03, 9.79], [9.07, 8.91, 4.43], [9.79, 4.14, 6.61], [7.57, 1.84, 10.46], [4.3, 10.1, 3.04], [3.62, 8.56, 5.14], [8.93, 1.29, 2.39], [1.72, 5.16, 4.6], [9.55, 1.96, 8.12], [1.02, 4.57, 8.49], [2.02, 2.65, 3.26], [4.84, 0.01, 6.89], [7.56, 4.68, 9.68], [9.9, 0.63, 4.95], [3.3, 4.59, 6.66], [6.62, 3.53, 7.24], [1.7, 2.52, 6.12], [8.68, 7.23, 1.3], [6.92, 1.15, 7.83], [4.56, 9.04, 8.95], [4.16, 3.98, 3.02], [9.48, 9.34, 7.03], [10.01, 5.51, 10.0], [1.81, 5.18, 1.15], [10.27, 3.07, 4.22], [0.58, 9.3, 9.53], [0.81, 8.01, 4.51], [5.12, 5.31, 8.77], [6.43, 6.87, 10.54], [3.75, 1.4, 1.6], [8.29, 10.11, 9.44], [4.13, 2.31, 7.65], [10.2, 0.62, 10.68], [1.09, 0.38, 2.4], [3.86, 1.57, 5.06], [9.48, 6.57, 5.76], [7.59, 4.56, 4.33], [6.99, 1.1, 4.9], [6.71, 8.57, 7.82], [5.23, 3.63, 5.16], [6.43, 9.83, 0.2], [3.92, 6.9, 7.15], [8.83, 7.05, 8.22], [0.57, 0.43, 7.08], [9.81, 5.78, 2.86], [2.46, 0.78, 8.89], [2.52, 9.38, 7.19], [7.15, 9.87, 2.43], [6.28, 8.62, 5.25], [1.43, 2.54, 0.79], [6.86, 4.68, 1.51], [6.41, 6.96, 2.96], [9.65, 9.5, 1.78], [2.73, 9.59, 0.38], [4.86, 0.74, 9.94], [0.98, 7.93, 1.58], [6.85, 6.34, 6.67], [9.92, 3.65, 1.15], [4.3, 5.48, 0.93]], "Ti": [[3.69, 2.06, 9.34], [5.67, 4.78, 10.68]]}}, "density": {"method": "The volume that VASP's r²SCAN+rVV10 gave after the learned potential's quench.", "known_error": "It was 4% from the measured density (root mean square) in 45 oxide glasses and dense films.", "g_per_cm3": 9.01}, "thermal_conductivity": {"method": "Calculated by the harmonic theory of Allen and Feldman, in r²SCAN+rVV10 without spin, by our plane-wave PAW DFT code. That relaxed the cell's atoms again at its volume, to 0.003 eV/Å, and found its force constants by perturbation theory, at 500 eV and Γ. They were interpolated to 4×4×4 wavevectors, with the long-ranged forces of the Born charges. A mode's diffusivity sums its couplings to the others by the heat flux, and we gave that sum's delta function a Gaussian's standard deviation of 1.1 meV, which is four spacings of the lower half of the modes. The modes have Bose–Einstein statistics, and the structure is frozen at every temperature. Anharmonicity, the long free paths of sound waves, any electrons' heat and a film's interfaces are left out.", "known_error": "It usually reads low, and it failed its check on films. For about 55 bulk oxide glasses at room temperature, it gave a median 0.8 of the measured value, and 0.65 to 1.1 for eight in ten. About a quarter of those were measured as diffusivities, which we multiplied by our own heat capacities. For 19 oxide and nitride films the median was 0.8 too, but that range was 0.5 to 1.6, and it predicted the changes between one laboratory's films no better than assuming none. In–Zn and In–Ga–Zn oxides read 0.45 to 0.75, and no oxide of Hf or Zr could be checked. Other temperatures are nearly unchecked, and the cold values can be much lower still, as Si₃N₄'s was at 100 K.", "at_300_k_w_per_m_k": 0.808, "along_x_y_and_z_at_300_k_w_per_m_k": [0.798, 0.781, 0.844], "by_temperature_w_per_m_k": {"100 K": 0.393, "150 K": 0.54, "200 K": 0.657, "250 K": 0.744, "300 K": 0.808, "400 K": 0.889, "500 K": 0.935, "600 K": 0.963}}, "dielectric_response": {"method": "Perturbation theory in r²SCAN+rVV10 by our DFT code, on a shifted 2×2×2 mesh, with the ions' part from the harmonic modes at Γ. One soft mode can dominate that part in a cell.", "known_error": "These weren't themselves checked against measurements. In 356 oxide cells both constants were a median 2% above those of a method in VASP, whose static constant erred by about 25% against measured oxides. That one was 1.6 to 1.8 times too high for five of nine films with much La or Zr, and only 0.4 to 0.6 of the four highest measured constants, those of Nb₂O₅, SrTa₂O₆, LaLuO₃ and a bismuth borate.", "electronic_dielectric_constant": 4.36, "static_dielectric_constant": 18.8, "mean_born_charges_e": {"Hf": 4.97, "O": -2.47, "Ti": 4.46}}, "notes_on_the_results": {"remarks": ["2 of the 6 melts showed Bragg peaks at first, and ended amorphous only when cooled again, faster."]}, "run_times": ["r²SCAN+rVV10 relaxation, perturbation theory with a field and Allen–Feldman sums in our DFT code (99 atoms): 869 s on 16 vCPUs (AMD EPYC)."]}